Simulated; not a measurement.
{"subject": "Diffusion of one Ni adatom on monolayer 1T-HfSe₂", "series": ["Adatoms on monolayer 1T-HfSe₂, in which the adatom changes", "Ni adatoms on free-standing monolayers, in which the monolayer changes"], "substrate": "The cell has Hf₁₆Se₃₂ and one adatom, in 15.02 × 15.02 Å at 60°, and is 18.6 Å high. The sheet is free-standing, with no atom held, and its unstrained r²SCAN+rVV10 lattice constant is 3.755 Å. The clean slab was relaxed in each semilocal method, also from one random shake, which found nothing lower by over 0.02 eV.", "method": {"r²SCAN+rVV10": "Plane-wave PAW in the DFT code, with a cutoff of 510 eV (the middle of a smooth one), 2 × 2 k-points centred on Γ, Gaussian smearing of 0.01 eV extrapolated to zero, and a dipole correction. Spin is collinear, with a free moment. Each site and saddle is converged to 0.03 eV/Å on DFT's own forces, and each saddle's DFT curvature along its path is negative or nearly zero, unless a doubt says otherwise. Forces had an SCF tolerance of 1e-6 eV an atom, which is looser than the default. Each energy had the default, and the program's search for lower electronic states.", "rev-vdW-DF2": "Converged in the same way at its own lattice constant (-0.1%), with a cutoff of 420 eV. Its points began at r²SCAN+rVV10's, and it had no search of its own for other sites or paths.", "PBEsol": "Converged in the same way at its own lattice constant (-1.2%), with a cutoff of 420 eV. Its points began at r²SCAN+rVV10's, and it had no search of its own for other sites or paths.", "HSE06+D3(BJ)": "Single points on r²SCAN+rVV10's structures, at 420 eV, with the search for lower electronic states. D3 has its published weights, under which its coefficients can jump along a path, so the barriers are HSE06's without it. Only each route's highest saddle was repeated.", "search": "The learned potential PET-OMat-S v1.0.0 and then PET-OMAD-S v1.0.0, corrected to this case's 14 r²SCAN+rVV10 points, proposed the structures. From 8 unlike places it found 2 sites and traced 2 paths between sites. Exchange with the surface's atoms isn't covered. Every energy here is DFT's, but which sites a saddle joins, and the stability of each point in other directions, rest on that corrected potential.", "left_out": "The energies have no zero-point or thermal part, and no spin–orbit coupling. The cell is neutral, and the surface has no defects but those named."}, "known_errors": ["Against 87 measured barriers on flat faces, mostly of metals, r²SCAN+rVV10's median error is 26% (0.08 eV), more often too high than too low, which misses our mark of 20%. Between cases that share an adatom or a substrate and differ by over 0.1 eV, it has the right order in 169 of 186 pairs, with a mean error of 47% of the mean difference. The measurements have errors too, and those of different laboratories sometimes differ severalfold. Only 9 of them aren't on metals (Ge(001), Si(001), TiO2(110), graphene), and there the median error is 31% (0.09 eV), or 26% in PBEsol.", "Against 26 measured adsorption energies of metal atoms, nearly all on metals, r²SCAN+rVV10's median error is 26% (0.53 eV; always guessing the measured median gives 15%), and it binds too strongly in 21. That misses our mark of 10%.", "A harder search from other starts, begun on another potential, was made for 10 random cases of this sort. It changed 1 of 8 barriers by over 0.03 eV (+0.03 eV), and 1 more had a value in only one of the searches. Rearranged structures are only met by chance, and it met one over 0.1 eV below the usual search's lowest in none of those cases. In one its lowest site was 0.4 eV (15%) higher.", "In 5 random cases on sheets, a wider cell changed barriers by a mean of 0.01 eV (2% of their mean size) and at most 0.02 eV, and adsorption energies by a mean of 0.03 eV (1% of their mean size) and at most 0.08 eV. In 1 case the larger cell gave no barrier."], "meanings": "An adsorption energy is from the clean slab and the free atom, and is negative where the atom binds. A barrier for hopping is the highest saddle on the lowest route that was found from the adatom's lowest site to a copy of it, less that site's energy. A structure counts as rearranged, and not as a site, if an atom of the slab has left its place, or if the adatom lies over 2 Å below where it would touch the slab from above (by covalent radii).", "doubts": ["Some of these results are doubtful; see the notes after them."], "energies_eV": {"barrier for hopping, in the easiest direction": {"r²SCAN+rVV10": 0.965, "rev-vdW-DF2": 0.888, "PBEsol": 1.035, "HSE06": 0.943}, "adsorption energy": {"r²SCAN+rVV10": -4.008, "rev-vdW-DF2": -4.248, "PBEsol": -5.008, "HSE06+D3(BJ)": -3.198}}, "agreement_between_methods": ["The barrier for hopping spans 0.147 eV among these 4 methods, or 15% of their mean size.", "The adsorption energy spans 1.810 eV among these 4 methods, or 44% of their mean size.", "They agree on the sign of each energy that more than one of them gives."], "rates_per_second": {"about": "At 25, 100, 250 and 400 °C, for crossing one copy of that saddle from the site that its barrier counts from, by transition-state theory with no tunnelling or recrossing. Every method takes r²SCAN+rVV10's prefactors, which treat the adatom alone, on a held slab, as a quantum harmonic oscillator. The prefactors haven't been checked against measurements, and an error of 0.1 eV in a barrier changes a rate 49-fold at 25 °C and 5.6-fold at 400 °C.", "hopping, in the easiest direction": {"prefactor": "3.6e12, 3.6e12, 3.6e12, 3.6e12 (from vibrations of 4.0, 6.5 and 6.5 THz at the site, and 5.4 and 8.6 THz across the saddle)", "r²SCAN+rVV10": "1.7e-4, 3.3e-1, 1.8e3, 2.1e5", "rev-vdW-DF2": "3.5e-3, 3.6e0, 9.9e3, 8.0e5", "PBEsol": "1.1e-5, 3.7e-2, 3.8e2, 6.3e4", "HSE06": "4.1e-4, 6.5e-1, 2.9e3, 3.1e5", "fastest_over_slowest": "3.1e2, 97, 26, 13"}}, "routes_in_r²SCAN+rVV10": {"barrier for hopping, in the easiest direction": "Routes of this height span the whole plane. On the corrected potential one of them has 2 moves, of 2.2 and 2.2 Å, and advances by (-1.9, 3.2) Å."}, "sites_and_saddles_in_r²SCAN+rVV10": {"lowest site": {"place": "the site above a chalcogen of the lower plane", "nearest_neighbours_A": "3 Se at 2.28, 3 Hf at 2.75", "height_over_the_clean_slab's_outermost_atom_A": 0.18, "most_displaced_atom_of_the_slab": "Se, by 0.13 Å", "adatom's_Bader_charge_e": 0.02, "adatom's_Hirshfeld_moment_muB": 0.0, "highest_filled_and_lowest_empty_level_at_the_sampled_k_points_from_the_vacuum_eV": {"r²SCAN+rVV10": [-5.62, -4.94], "HSE06+D3(BJ)": [-5.88, -4.78]}, "atoms_around_the_adatom_A": "Ni 0.00 0.00 0.00; Se -1.97 -1.14 -0.11; Se 0.00 2.27 -0.11; Se 1.97 -1.14 -0.11; Hf 1.86 1.08 -1.71; Hf -1.86 1.08 -1.71; Hf 0.00 -2.15 -1.71; Se 0.00 0.00 -3.33"}, "saddle of the hop": {"energy_over_the_lowest_site_eV": 0.965, "place": "0.8 Å from a bond's middle", "nearest_neighbours_A": "1 Se at 2.20, 1 Se at 2.26, 1 Hf at 2.34", "height_over_the_clean_slab's_outermost_atom_A": 0.2, "most_displaced_atom_of_the_slab": "Se, by 0.63 Å", "adatom's_Bader_charge_e": 0.02, "adatom's_Hirshfeld_moment_muB": 0.0, "highest_filled_and_lowest_empty_level_at_the_sampled_k_points_from_the_vacuum_eV": {"r²SCAN+rVV10": [-5.66, -4.88], "HSE06+D3(BJ)": [-5.97, -4.72]}, "adatom's_rough_share_of_the_motion_along_the_path": 0.9, "atoms_around_the_adatom_A": "Ni 0.00 0.00 0.00; Se 2.16 0.39 0.19; Se -2.23 0.27 -0.24; Hf -0.33 -0.87 -2.15; Se -0.24 -2.85 -0.31; Hf 1.63 2.33 -1.49; Se -0.28 3.56 -0.11; Hf -2.07 2.44 -1.75; Se -0.16 1.46 -3.34; Hf 3.61 -0.80 -1.70; Se 1.76 -1.85 -3.33"}, "other site 1": {"energy_over_the_lowest_site_eV": 0.62, "place": "the site above Hf", "nearest_neighbours_A": "3 Se at 2.30, 1 Hf at 2.35", "height_over_the_clean_slab's_outermost_atom_A": 0.54, "most_displaced_atom_of_the_slab": "Hf, by 0.25 Å", "adatom's_Bader_charge_e": 0.15, "adatom's_Hirshfeld_moment_muB": 0.0, "highest_filled_and_lowest_empty_level_at_the_sampled_k_points_from_the_vacuum_eV": {"r²SCAN+rVV10": [-5.31, -4.8]}, "atoms_around_the_adatom_A": "Ni 0.00 0.00 0.00; Se 1.94 1.12 -0.52; Se -1.94 1.12 -0.52; Se 0.00 -2.24 -0.52; Hf 0.00 0.00 -2.35; Hf 3.77 0.00 -2.09; Hf 1.89 -3.27 -2.09; Hf 1.89 3.27 -2.09; Hf -3.77 0.00 -2.09; Hf -1.89 -3.27 -2.09; Hf -1.89 3.27 -2.09; Se 1.94 -1.12 -3.69; Se 0.00 2.24 -3.69; Se -1.94 -1.12 -3.69; Se 3.75 -2.16 -0.53; Se 0.00 4.32 -0.53; Se -3.75 -2.16 -0.53"}}, "clean_surface": {"band_edges_on_a_Γ_centred_3x3_mesh_from_the_vacuum_eV": {"r²SCAN+rVV10": [-5.9, -4.94], "HSE06+D3(BJ)": [-6.1, -4.78]}, "the_same_at_the_k_points_of_the_adatom's_runs,_which_can_miss_the_edges": {"r²SCAN+rVV10": [-5.9, -4.95], "HSE06+D3(BJ)": [-6.1, -4.78]}}, "free_atom": {"moment_muB": {"r²SCAN+rVV10": 2.0, "rev-vdW-DF2": 2.0, "PBEsol": 2.0, "HSE06+D3(BJ)": 2.0}}, "notes_on_the_results": {"doubts": ["For the free atom, the program warned in rev-vdW-DF2 of unfinished search.", "For the saddle of the hop, the program warned in HSE06+D3(BJ) that D3's coefficients switch near this geometry, which affects the adsorption energy."]}, "run_times": ["r²SCAN+rVV10 scan of a sheet's lattice constant in the DFT code (3 atoms): 20 s on 8 vCPUs (AMD EPYC).", "r²SCAN+rVV10 relaxation of a clean slab (48 atoms): 264 s on 16 vCPUs (AMD EPYC).", "search for sites and paths on the learned potential PET-OMat-S v1.0.0 (49 atoms): 77 s on 8 vCPUs (AMD EPYC).", "r²SCAN+rVV10 single points that steer the search in the DFT code, 4 runs (49 atoms): 17 to 26 s each on one H100.", "search for sites and paths on the learned potential PET-OMAD-S v1.0.0, corrected to the DFT points so far, 4 runs (49 atoms): 57 to 183 s each on 8 vCPUs (AMD EPYC, Intel Xeon).", "r²SCAN+rVV10 points that settle a minimum, and its search for lower states, in the DFT code, 2 runs (49 atoms): 50 to 57 s each on one H100.", "r²SCAN+rVV10 points that settle a saddle, and its search for lower states, in the DFT code (49 atoms): 49 s on one H100.", "r²SCAN+rVV10 single point of a clean slab, with the search for lower states, in the DFT code (48 atoms): 345 s on 16 vCPUs (AMD EPYC).", "r²SCAN+rVV10 states of a free atom in the DFT code (1 atoms): 150 s on 8 vCPUs (AMD EPYC).", "r²SCAN+rVV10 single point of a clean slab, for its band edges, in the DFT code (48 atoms): 9 s on one H200.", "r²SCAN+rVV10 single points for the adatom's vibrations in the DFT code, 2 runs (49 atoms): 23 to 27 s each on one H100.", "rev-vdW-DF2 scan of a sheet's lattice constant in the DFT code (3 atoms): 25 s on 8 vCPUs (AMD EPYC).", "rev-vdW-DF2 relaxation of a clean slab, 2 runs (48 atoms): 17 to 152 s each on 16 vCPUs (AMD EPYC).", "rev-vdW-DF2 single point of a clean slab, with the search for lower states, in the DFT code (48 atoms): 123 s on 16 vCPUs (AMD EPYC).", "rev-vdW-DF2 states of a free atom in the DFT code (1 atoms): 288 s on 8 vCPUs (AMD EPYC).", "rev-vdW-DF2 points that settle a minimum, and its search for lower states, in the DFT code (49 atoms): 36 s on one H100.", "rev-vdW-DF2 points that settle a saddle, and its search for lower states, in the DFT code (49 atoms): 45 s on one H100.", "PBEsol scan of a sheet's lattice constant in the DFT code (3 atoms): 18 s on 8 vCPUs (AMD EPYC).", "PBEsol relaxation of a clean slab, 2 runs (48 atoms): 10 to 121 s each on 16 vCPUs (AMD EPYC).", "PBEsol single point of a clean slab, with the search for lower states, in the DFT code (48 atoms): 105 s on 16 vCPUs (AMD EPYC).", "PBEsol states of a free atom in the DFT code (1 atoms): 58 s on 8 vCPUs (AMD EPYC).", "PBEsol points that settle a minimum, and its search for lower states, in the DFT code (49 atoms): 28 s on one H100.", "PBEsol points that settle a saddle, and its search for lower states, in the DFT code (49 atoms): 45 s on one H100.", "HSE06+D3(BJ) single point of a clean slab, with the search for lower states, in the DFT code (48 atoms): 45 s on one H200.", "HSE06+D3(BJ) states of a free atom in the DFT code (1 atoms): 130 s on 8 vCPUs (AMD EPYC).", "HSE06+D3(BJ) single point of a clean slab, for its band edges, in the DFT code (48 atoms): 15 s on one H200.", "HSE06+D3(BJ) single points, with the search for lower states, in the DFT code (49 atoms): 105 s on one H100."]}